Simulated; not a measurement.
{"material": "amorphous Hf₈₈Al₁₂ oxynitride with 50% N", "nominal_atomic_percent": {"Al": 4.7, "Hf": 34.48, "N": 30.41, "O": 30.41}, "how_its_cells_were_made": "The learned potential PET-MAD-S 1.6 cooled 6 melts of about 102 atoms (starting temperature 4300 to 4500 K) at 96 to 99 K/ps, with its pressure corrected to DFT's, to 45% of their starting temperature, and then to 300 K in a few ps. VASP, in r²SCAN+rVV10 without spin, then relaxed each glass's atoms and volume at 0 K. Springs kept the hot anions from pairing. So fast a quench leaves more disorder than a real glass has, and the composition may really crystallise or unmix.", "cell": "Number 4 of 6. One cell's values scatter about the glass's.", "atoms_in_the_cell": {"Al": 4, "Hf": 35, "N": 30, "O": 31}, "structure": {"method": "A learned potential's quench, last relaxed in r²SCAN+rVV10 by our DFT code.", "cubic_cell_side_angstrom": 10.816, "positions_angstrom": {"Al": [[0.45, 2.91, 5.83], [1.48, 6.97, 0.16], [1.73, 8.22, 3.31], [10.15, 9.81, 8.33]], "Hf": [[0.83, 5.43, 3.37], [2.57, 2.08, 8.47], [5.59, 0.92, 3.88], [8.82, 4.59, 7.17], [0.94, 2.96, 1.38], [8.57, 5.55, 2.81], [8.59, 2.26, 4.16], [3.33, 3.57, 3.91], [2.14, 9.48, 8.07], [10.16, 1.81, 8.75], [9.18, 8.47, 0.45], [7.64, 8.93, 3.91], [3.29, 4.55, 0.22], [3.76, 1.29, 0.91], [0.53, 10.72, 2.24], [6.53, 5.92, 0.02], [4.76, 5.39, 8.09], [1.47, 4.92, 8.14], [4.19, 8.31, 10.32], [5.27, 2.74, 6.54], [6.49, 5.98, 5.63], [6.65, 2.86, 9.45], [5.01, 9.15, 6.77], [6.19, 3.16, 1.74], [6.61, 10.75, 0.65], [7.39, 0.43, 6.7], [5.04, 6.39, 2.96], [10.32, 10.32, 5.54], [10.38, 7.16, 6.0], [7.58, 7.65, 8.3], [3.16, 6.95, 5.54], [2.56, 0.13, 5.31], [4.23, 9.24, 2.37], [8.92, 2.19, 0.92], [9.79, 5.07, 10.68]], "N": [[1.34, 5.13, 10.17], [2.44, 4.33, 2.13], [9.31, 0.36, 7.41], [1.29, 6.99, 4.77], [0.79, 2.9, 7.76], [10.26, 4.64, 1.89], [3.07, 8.97, 6.09], [6.71, 1.98, 5.2], [2.96, 0.46, 7.35], [0.92, 9.82, 4.07], [10.18, 1.73, 2.51], [8.19, 6.59, 6.63], [4.52, 5.14, 4.61], [4.56, 2.26, 2.6], [6.14, 1.55, 7.9], [5.3, 4.49, 9.85], [6.35, 4.45, 7.08], [0.34, 8.97, 7.01], [7.76, 3.9, 0.43], [2.69, 2.54, 10.54], [10.58, 5.64, 7.41], [3.65, 7.69, 3.58], [5.67, 1.86, 0.17], [9.43, 3.28, 5.68], [4.55, 10.18, 0.45], [6.9, 6.93, 3.75], [1.5, 3.92, 4.71], [3.59, 3.66, 7.72], [5.3, 7.17, 6.64], [10.46, 2.83, 10.58]], "O": [[9.19, 8.58, 9.07], [7.55, 3.92, 3.31], [8.6, 3.19, 8.6], [6.22, 10.05, 2.64], [8.11, 5.93, 9.42], [8.82, 8.9, 2.42], [8.6, 0.26, 4.7], [8.24, 6.53, 1.09], [0.66, 0.1, 8.98], [5.27, 4.97, 1.54], [8.15, 1.0, 10.36], [10.5, 7.01, 10.76], [7.3, 1.47, 2.34], [5.72, 7.11, 9.34], [6.92, 9.46, 7.64], [9.14, 8.65, 5.2], [9.79, 6.02, 4.25], [1.24, 7.01, 2.04], [2.88, 6.27, 7.53], [3.89, 10.57, 3.8], [3.91, 1.89, 5.13], [3.32, 6.57, 0.19], [1.96, 1.28, 2.0], [7.3, 9.06, 10.73], [2.11, 8.38, 9.87], [0.78, 1.19, 5.49], [4.2, 9.2, 8.57], [10.43, 9.98, 0.65], [2.29, 9.37, 1.89], [5.33, 7.62, 1.27], [6.17, 10.08, 5.27]]}}, "density": {"method": "The volume that VASP's r²SCAN+rVV10 gave after the learned potential's quench.", "known_error": "It was 4% from the measured density (root mean square) in 45 oxide glasses and dense films.", "g_per_cm3": 9.54}, "thermal_conductivity": {"method": "Calculated by the harmonic theory of Allen and Feldman, in r²SCAN+rVV10 without spin, by our plane-wave PAW DFT code. That relaxed the cell's atoms again at its volume, to 0.003 eV/Å, and found its force constants by perturbation theory, at 500 eV and Γ. They were interpolated to 4×4×4 wavevectors, with the long-ranged forces of the Born charges. A mode's diffusivity sums its couplings to the others by the heat flux, and we gave that sum's delta function a Gaussian's standard deviation of 1.2 meV, which is four spacings of the lower half of the modes. The modes have Bose–Einstein statistics, and the structure is frozen at every temperature. Anharmonicity, the long free paths of sound waves, any electrons' heat and a film's interfaces are left out.", "known_error": "It usually reads low, and it failed its check on films. For about 55 bulk oxide glasses at room temperature, it gave a median 0.8 of the measured value, and 0.65 to 1.1 for eight in ten. About a quarter of those were measured as diffusivities, which we multiplied by our own heat capacities. For 19 oxide and nitride films the median was 0.8 too, but that range was 0.5 to 1.6, and it predicted the changes between one laboratory's films no better than assuming none. In–Zn and In–Ga–Zn oxides read 0.45 to 0.75, and no oxide of Hf or Zr could be checked. Other temperatures are nearly unchecked, and the cold values can be much lower still, as Si₃N₄'s was at 100 K.", "at_300_k_w_per_m_k": 0.781, "along_x_y_and_z_at_300_k_w_per_m_k": [0.811, 0.784, 0.749], "by_temperature_w_per_m_k": {"100 K": 0.401, "150 K": 0.535, "200 K": 0.641, "250 K": 0.722, "300 K": 0.781, "400 K": 0.857, "500 K": 0.901, "600 K": 0.927}}, "dielectric_response": {"method": "Perturbation theory in r²SCAN+rVV10 by our DFT code, on a shifted 2×2×2 mesh, with the ions' part from the harmonic modes at Γ. One soft mode can dominate that part in a cell.", "known_error": "These weren't themselves checked against measurements. In 356 oxide cells both constants were a median 2% above those of a method in VASP, whose static constant erred by about 25% against measured oxides. That one was 1.6 to 1.8 times too high for five of nine films with much La or Zr, and only 0.4 to 0.6 of the four highest measured constants, those of Nb₂O₅, SrTa₂O₆, LaLuO₃ and a bismuth borate.", "electronic_dielectric_constant": 5.85, "static_dielectric_constant": 23.9, "mean_born_charges_e": {"Al": 2.99, "Hf": 4.82, "N": -3.28, "O": -2.65}}, "run_times": ["r²SCAN+rVV10 relaxation, perturbation theory with a field and Allen–Feldman sums in our DFT code (100 atoms): 907 s on 16 vCPUs (AMD EPYC)."]}